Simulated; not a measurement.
{"formula": "Fe2VSe3", "space_group": "P2_1/m", "property": "one free layer's structure and bands, and the energy to peel it off the crystal", "method": {"name": "r²SCAN+rVV10, with HSE06 for the gap that is marked so", "program": "dft", "known_error": "Layers with moments or a Hubbard U are all but untested against measurement, and in our tests of r²SCAN+rVV10 on others its exfoliation energies lay within the wide scatter of measurements for three crystals and 35% under the one measurement for a fourth, the gaps of 11 monolayers were on average a fifth narrower than tunnelling spectra give on a substrate (which itself narrows them), and the ionisation energies of three dichalcogenides were within 0.15 eV of the usual values on a substrate, so that with the narrow gaps their affinities came out 0.4 to 0.6 eV too large, while wide-gap BN's ionisation energy was 1.5 eV too small. Those tests were all without HSE06."}, "notes": ["The gap is called direct or indirect in the zone of the layer's magnetic cell.", "X lies along the layer's a, and Y along its b.", "The layer's values leave out spin–orbit coupling.", "The free layer keeps the order of spins that it has within the crystal, and no other was tried.", "The shortest contact between the crystal's layers is Se–Se.", "The layer was relaxed with about 14 Å of vacuum between its images, keeping its symmetry, and wasn't tested for distortions or unstable vibrations. Its cell is converged to about 0.3% by its stress, with any steps made between relaxations in fixed cells.", "The space group and the ground state are the bulk crystal's, as are the sizes of the errors in the later notes, though their warnings about the method hold for the layer too.", "The remaining notes are on the crystal's structure and ground state.", "r²SCAN's large moments can open a gap in a chalcogenide or pnictide of Fe, Co or Ni that is really a metal, as FeSe is, though a real gap may also be over twice as wide.", "r²SCAN+rVV10 can choose the wrong magnetic order, or give one to a crystal that really has none.", "r²SCAN puts the magnetic metals Cr, Fe and Co too low in energy beside many of their compounds, so this crystal's energy above the hull may be too high."], "caution": "Some of these results are doubtful; see the notes after them.", "structure": {"free_layer": {"layer_group_in_its_standard_setting": "p2_1/m11", "cell": {"a": 3.6, "b": 21.7, "gamma": 90.0}, "columns": ["element", "x", "y", "height_Å", "moment_within_its_sphere_μB"], "atoms": [["Fe", 0.75, 0.4871, -0.732, -2.98], ["Fe", 0.75, 0.9871, -0.732, 2.98], ["Fe", 0.75, 0.2991, -0.143, -3.06], ["Fe", 0.75, 0.7991, -0.143, 3.06], ["Fe", 0.25, 0.2009, 0.143, 3.06], ["Fe", 0.25, 0.7009, 0.143, -3.06], ["Fe", 0.25, 0.0129, 0.732, 2.98], ["Fe", 0.25, 0.5129, 0.732, -2.98], ["V", 0.75, 0.1079, -0.136, -1.79], ["V", 0.75, 0.6079, -0.136, 1.79], ["V", 0.25, 0.3921, 0.136, 1.79], ["V", 0.25, 0.8921, 0.136, -1.79], ["Se", 0.25, 0.0545, -1.67, 0.08], ["Se", 0.25, 0.5545, -1.67, -0.08], ["Se", 0.75, 0.3828, -1.654, -0.12], ["Se", 0.75, 0.8828, -1.654, 0.12], ["Se", 0.75, 0.2059, -1.49, 0.05], ["Se", 0.75, 0.7059, -1.49, -0.05], ["Se", 0.25, 0.2941, 1.49, -0.05], ["Se", 0.25, 0.7941, 1.49, 0.05], ["Se", 0.25, 0.1172, 1.654, 0.12], ["Se", 0.25, 0.6172, 1.654, -0.12], ["Se", 0.75, 0.4455, 1.67, -0.08], ["Se", 0.75, 0.9455, 1.67, 0.08]], "relaxed_in": "r²SCAN+rVV10"}, "bulk_crystal": {"cell": {"a": 7.163, "b": 3.6, "c": 9.548, "beta": 100.42}, "sites": [["Fe", "2e", 0.0542, 0.25, 0.435], ["Fe", "2e", 0.616, 0.25, 0.0899], ["V", "2e", 0.2272, 0.25, 0.7106], ["Se", "2e", 0.5701, 0.25, 0.8323], ["Se", "2e", 0.7122, 0.25, 0.4768], ["Se", "2e", 0.9476, 0.25, 0.1756]], "relaxed_in": "r²SCAN+rVV10", "starting_structure": "a calculated one from the Alexandria database"}}, "values": {"exfoliation_energy_meV_per_Å2": 19.8, "exfoliation_energy_meV_per_atom": 65, "layer_band_gap_eV": 0.29, "layer_gap_is_direct": null, "layer_least_direct_gap_eV": 0.29, "layer_least_direct_gap_at": "Y", "layer_band_gap_hse06_eV": 0.68, "layer_ionisation_energy_eV": 5.12, "layer_electron_affinity_eV": 4.83, "layer_magnetic_order": "antiferromagnetic", "layer_thickness_between_outermost_nuclei_Å": 3.34, "layer_strain_when_freed_percent": 0.0, "layer_spacing_in_the_crystal_Å": 6.2, "shortest_contact_between_layers_Å": 3.63}, "ground_state": {"method": "r²SCAN+rVV10", "program": "dft", "energy_above_hull_meV_per_atom": 41, "magnetic_order": "antiferromagnetic"}, "notes_on_the_results": {"notes": ["The layer's gap comes out indirect, with its valence top at Γ and its conduction bottom at Y, but by under 0.1 eV, too little for the method to settle.", "In HSE06, by the DFT code, at the same positions and without spin–orbit coupling, the layer's gap is 0.68 eV. The crystal's gap in HSE06 is 0.55 eV.", "The cell given is the layer's magnetic one, with 2 times the area of its chemical cell.", "The remaining notes are on the crystal's structure and ground state.", "Against the structure on which the magnetic orders were first compared, the lowest one's relaxation strains the crystal by up to 2.4% and shifts atoms by up to 0.13 Å."]}, "run_times": {"this_property": ["r²SCAN+rVV10 single point, 11 runs (24 atoms, spin-polarised): from 24 s to 1.8 min (both of those: 108 k-points) on 16 vCPUs, summing to 7.5 min.", "r²SCAN+rVV10 relaxation in a fixed cell, 3 runs (24 atoms, 18 k-points, spin-polarised, cell with vacuum): from 23 s (5 steps) to 80 s (6 steps) on 16 vCPUs, summing to 2.3 min.", "r²SCAN+rVV10 single point with band energies, 2 runs (24 atoms, 18 k-points, spin-polarised, cell with vacuum): 78 s (bands at 46 k-points) and 2.8 min (bands at 36 k-points) on 16 vCPUs.", "HSE06 single point with band energies, 6 runs (24 atoms, spin-polarised): from 56 s (18 k-points, bands at 5 k-points) to 4.3 min (5 k-points, bands at 2 k-points, cell with vacuum) on 32 vCPUs, summing to 16 min.", "PBEsol+U single point, 8 runs (24 atoms, spin-polarised): from 21 s (8 k-points) to 88 s (4 k-points, cell with vacuum) on 4 vCPUs, summing to 6.0 min.", "PBEsol+U search for the lowest filling of the orbitals, 2 runs (24 atoms, spin-polarised, light settings): 2.3 min (4 k-points, cell with vacuum) and 2.5 min (8 k-points) on 16 vCPUs (AMD EPYC).", "Together these used 14 vCPU-hours."]}}